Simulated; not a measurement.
{"formula": "K2SBr6", "space_group": "Fm-3m", "property": "band gap", "method": {"name": "HSE06, without phonons or spin–orbit coupling, but for the values that name the coupling", "program": "dft", "known_error": "In our tests on 150 semiconductors to which it gave 1 to 4 eV, HSE06 missed the measured gap by 0.3 eV on average, and was up to about 1 eV too narrow in ionic ones."}, "notes": ["In our tests on 16 gaps under 4 eV, HSE06 with the coupling was 0.2 eV narrower than measured on average, and it can be 1 eV narrower in an ionic crystal."], "values": {"band_gap_eV": 1.91, "gap_type": "indirect", "valence_top_at": "X", "conduction_bottom_at": "L", "least_direct_gap_eV": 2.29, "least_direct_gap_at": "L", "band_gap_with_spin_orbit_eV": 1.82}, "structure": {"cell": {"a": 10.194}, "sites": [["K", "8c", 0.25, 0.25, 0.25], ["S", "4a", 0, 0, 0], ["Br", "24e", 0.2445, 0, 0]], "relaxed_in": "r²SCAN+rVV10", "starting_structure": "a calculated one from the Alexandria database"}, "ground_state": {"method": "r²SCAN+rVV10", "program": "dft", "energy_above_hull_meV_per_atom": 22, "band_gap_eV": 1.38, "magnetic_order": "none"}, "notes_on_the_results": {"notes": ["The gap with spin–orbit coupling is HSE06's, less the 0.09 eV that the coupling takes from the gap in r²SCAN on this structure."]}, "run_times": {"this_property": ["HSE06 single point (9 atoms, 4×4×4 k-mesh): 21 s on 16 vCPUs (Intel Xeon).", "r²SCAN single point, 2 runs (9 atoms): 7 s (5×5×5 k-mesh) and 8 s (4×4×4 k-mesh) on 4 vCPUs (Intel Xeon).", "r²SCAN single point with band energies, 2 runs (9 atoms, 4×4×4 k-mesh): 6 s (bands at 5 k-points) and 12 s (bands at 21 k-points) on 4 vCPUs (Intel Xeon).", "r²SCAN+SOC single point with band energies (9 atoms, 4×4×4 k-mesh, with a search for the band edges over many further k-points): 8 s on 16 vCPUs (Intel Xeon).", "Together these used 9.9 vCPU-minutes.", "Of these, the runs added for a study of the band edges with spin–orbit coupling (methods run: r²SCAN, r²SCAN+SOC) used 4.3 vCPU-minutes.", "A calculation may also rest on runs that weren't added for it."]}}